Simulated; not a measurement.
{"formula": "Cu2ZnAsS4", "space_group": "I-42m", "property": "optical response and colour of a metal", "method": {"name": "r²SCAN", "program": "dft", "known_error": "In our tests on 21 metals, its reflectance near 633 nm missed the measured one by 4 percentage points in the median, but by 19 to 28 in copper, TiN and AuAl₂, and in an earlier test by 38 in VN."}, "notes": ["The spectrum is that of independent particles, without local fields or spin–orbit coupling. The free electrons' damping isn't calculated, but taken as 0.1 eV. The transitions between bands are smeared by 0.1 eV, and their lifetimes, which would smooth peaks and dips, are left out.", "A reflectance is a flat surface's at normal incidence, and the colour is that of its mirror reflection in daylight. They and ε are means over polarisations. The film is free-standing and has that mean ε, and the sunlight is AM1.5G. The sphere is far smaller than the wavelength, and a value for a range is a mean over photon energy.", "r²SCAN puts the filled d bands of Cu too high, so any transitions from them begin too low, in a true metal by some tenths of an eV.", "The lowest plasmon is taken as the first energy at which ε₁ rises through zero with an ε₂ under 2, or under 5 if that zero is sharp. The strongest peak of energy loss can lie far higher. Over 8 eV ε₁ often grazes zero, so the plasmon can be many eV wide, and another zero could have counted. Its energy hasn't been tested against measurement."], "values": {"unscreened_plasma_energy_of_free_electrons_eV": 1.99, "least_unscreened_plasma_energy_over_polarisations_eV": 1.41, "polarisation_of_plasmon_and_onset": "across c", "lowest_plasmon_eV": 18.85, "interband_onset_eV": 0.42, "reflectance_percent": {"450 nm": 30, "550 nm": 28, "633 nm": 30, "650 nm": 29}, "permittivity_at_633_nm": {"ε1": 10, "ε2": 4.9}, "interband_ε2": {"0.5 eV": 2.9, "0.75 eV": 5.2, "1 eV": 5.0, "1.25 eV": 3.3, "1.5 eV": 5.0, "2 eV": 5.7, "3 eV": 7.0, "5 eV": 5.0}, "colour_CIELAB": {"L*": 61, "a*": 2, "b*": 0, "C*": 2}, "sunlight_absorbed_by_an_opaque_piece_percent": 71, "daylight_through_a_10_nm_film_percent": 51, "width_of_hyperbolic_range_eV": 0.12, "absorption_of_a_small_sphere_in_water_um2_per_um3": {"400 to 700 nm": 9.7, "700 to 1350 nm": 4.6}, "mean_interband_ε2_from_800_to_2500_nm": 4.4}, "structure": {"cell": {"a": 5.366, "c": 10.717}, "sites": [["Cu", "4d", 0, 0.5, 0.25], ["Zn", "2a", 0, 0, 0], ["As", "2b", 0, 0, 0.5], ["S", "8i", 0.2457, 0.2457, 0.1321]], "relaxed_in": "r²SCAN", "starting_structure": "a calculated one from the Alexandria database"}, "ground_state": {"method": "r²SCAN", "program": "dft", "energy_above_hull_meV_per_atom": 120, "magnetic_order": "none"}, "notes_on_the_results": {"notes": ["The free electrons' plasma energy is 1.99 eV (2.2 across c and 1.4 along c). The plasmon is given for light polarised across c, where the crystal conducts best. That polarisation's ε₁ first rises through zero at 0.63 eV, but with an ε₂ of 5.0 that is too damped to count as a plasmon. With such a loss a zero counts only if its width is under a fifth of its energy, and this one's width is 0.31 eV. The lowest zero that is sharp, or has little loss, is the plasmon at 18.85 eV.", "Up to 8 eV, the mean ε₂ of the transitions between bands has local peaks of 5.4 at 0.8 eV, 7.9 at 3.5 eV, 6.6 at 4.5 eV and 8.6 at 5.4 eV. For light polarised across c, the ε₂ of the transitions between bands first reaches 1 at 0.42 eV. A clear window, in which it stays under 1 just above the plasmon, is looked for only where the plasmon lies under 5 eV.", "At 633 nm, depending on the polarisation, it reflects 29% across c and 32% along c, a contrast of 3 points.", "Between 0.5 and 5 eV, a small sphere of it in water absorbs with its most prominent peak at 3.87 eV, where its cross-section for each volume is 31 μm² per μm³ and ε is 1.1 + 6.0i for the polarisation that absorbs most. The sphere's plasmon needs ε₁ near −3.5 and a small ε₂.", "From 0.38 eV to 0.50 eV the crystal is hyperbolic: ε₁ is negative for one polarisation and positive for another, and in both larger in size than ε₂. The loss matters least at 0.44 eV, where ε is −11 + 6.8i across c and 8.7 + 5.4i along c. Its lower end is set by the positive ε₁, and just beyond it ε is 4.4 + 5.1i along c. Its upper end is set by the negative ε₁, and just beyond it ε is −5.4 + 5.6i across c."]}, "run_times": {"this_property": ["r²SCAN single point with independent-particle optics (8 atoms, 392 k-points, 196-point k-mesh for the optics, 90 bands, k·p interpolation between the k-points): 45 s on 4 vCPUs (Intel Xeon)."]}}